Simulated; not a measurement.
{"formula": "Y3AgIn2", "space_group": "P-3m1", "property": "optical response and colour of a metal", "method": {"name": "r²SCAN", "program": "dft", "known_error": "In our tests on 21 metals, its reflectance near 633 nm missed the measured one by 4 percentage points in the median, but by 19 to 28 in copper, TiN and AuAl₂, and in an earlier test by 38 in VN."}, "notes": ["The spectrum is that of independent particles, without local fields or spin–orbit coupling. The free electrons' damping isn't calculated, but taken as 0.1 eV. The transitions between bands are smeared by 0.1 eV, and their lifetimes, which would smooth peaks and dips, are left out.", "A reflectance is a flat surface's at normal incidence, and the colour is that of its mirror reflection in daylight. They and ε are means over polarisations. The film is free-standing and has that mean ε, and the sunlight is AM1.5G. The sphere is far smaller than the wavelength, and a value for a range is a mean over photon energy.", "The lowest plasmon is taken as the first energy at which ε₁ rises through zero with an ε₂ under 2, or under 5 if that zero is sharp. The strongest peak of energy loss can lie far higher. Over 8 eV ε₁ often grazes zero, so the plasmon can be many eV wide, and another zero could have counted. Its energy hasn't been tested against measurement."], "values": {"unscreened_plasma_energy_of_free_electrons_eV": 2.36, "least_unscreened_plasma_energy_over_polarisations_eV": 2.18, "polarisation_of_plasmon_and_onset": "across c", "lowest_plasmon_eV": 11.95, "interband_onset_eV": null, "reflectance_percent": {"450 nm": 52, "550 nm": 52, "633 nm": 54, "650 nm": 54}, "permittivity_at_633_nm": {"ε1": 0.12, "ε2": 20}, "interband_ε2": {"0.5 eV": 46, "0.75 eV": 20, "1 eV": 20, "1.25 eV": 26, "1.5 eV": 26, "2 eV": 20, "3 eV": 13, "5 eV": 5.2}, "colour_CIELAB": {"L*": 78, "a*": 0, "b*": 0, "C*": 1}, "sunlight_absorbed_by_an_opaque_piece_percent": 46, "daylight_through_a_10_nm_film_percent": 24, "width_of_hyperbolic_range_eV": 0.0, "absorption_of_a_small_sphere_in_water_um2_per_um3": {"400 to 700 nm": 16, "700 to 1350 nm": 4.9}, "mean_interband_ε2_from_800_to_2500_nm": 25}, "structure": {"cell": {"a": 5.263, "c": 12.913}, "sites": [["Y", "2c", 0, 0, 0.2462], ["Y", "2d", "1/3", "2/3", 0.0823], ["Y", "2d", "1/3", "2/3", 0.5867], ["Ag", "2d", "1/3", "2/3", 0.8287], ["In", "1a", 0, 0, 0], ["In", "1b", 0, 0, 0.5], ["In", "2d", "1/3", "2/3", 0.3279]], "relaxed_in": "r²SCAN", "starting_structure": "a calculated one from the Alexandria database"}, "ground_state": {"method": "r²SCAN", "program": "dft", "energy_above_hull_meV_per_atom": 13, "magnetic_order": "none"}, "notes_on_the_results": {"notes": ["The free electrons' plasma energy is 2.36 eV (2.4 across c and 2.2 along c). The plasmon is given for light polarised across c, where the crystal conducts best. That polarisation's ε₁ first rises through zero at 0.80 eV, but with an ε₂ of 20 that is too damped to count as a plasmon. The lowest zero that is sharp, or has little loss, is the plasmon at 11.95 eV.", "Up to 8 eV, the mean ε₂ of the transitions between bands has local peaks of 27 at 1.4 eV and 7.1 at 6.0 eV. For light polarised across c, the ε₂ of the transitions between bands is already over 1 at 0.3 eV, the lowest energy that is looked at, so no onset is given. A clear window, in which it stays under 1 just above the plasmon, is looked for only where the plasmon lies under 5 eV.", "The absorption of a small sphere of it in water has no strong, clear peak between 0.5 and 5 eV, but rises to 78 μm² per μm³ by 5 eV. The sphere's plasmon needs ε₁ near −3.5 and a small ε₂.", "From 5.11 eV to 5.31 eV, ε₁ is negative for one polarisation and positive for another, and that is the widest of several such stretches. But to count as hyperbolic it has to be larger in size than ε₂ in both, and no such range is 0.05 eV wide. Within that stretch it comes nearest at 5.21 eV, where ε is −0.20 + 5.7i across c and 0.21 + 5.7i along c."]}, "run_times": {"this_property": ["r²SCAN single point with independent-particle optics (12 atoms, 243 k-points, 195 bands, k·p interpolation between the k-points): 2.7 min on 4 vCPUs (Intel Xeon)."]}}